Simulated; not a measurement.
{"formula": "ZnHfN2", "space_group": "I4_1/amd", "property": "Bader charges", "method": {"name": "r²SCAN, with Bader's analysis of the density", "program": "our DFT code", "known_error": "In our tests on over 100 crystals, our DFT code's and VASP's mean charges of an element differed by 0.01 e in the median, and by about 0.3 e at most, in perchlorates, where our DFT code's match a calculation with all the electrons."}, "notes": ["A Bader charge is not an oxidation state: in a salt it's usually smaller, and in an alloy it also counts how the atoms share the space.", "Our own script averages the atoms' charges, and gives any maximum of the density on a bond between two like atoms of a non-metal or metalloid to those atoms.", "The values leave out spin–orbit coupling.", "The remaining notes are on the crystal's structure and ground state.", "The gap in r²SCAN is typically 20 to 30% too narrow, by our tests."], "values": {"mean_charges_e": {"Zn": 1.13, "Hf": 2.46, "N": -1.79}, "mean_basin_volumes_Å3": {"Zn": 9.8, "Hf": 10.1, "N": 12.8}}, "structure": {"origin_choice": 2, "cell": {"a": 4.351, "c": 9.585}, "sites": [["Zn", "4a", 0, 0.75, 0.125], ["Hf", "4b", 0, 0.25, 0.375], ["N", "8e", 0, 0.25, 0.1445]], "relaxed_in": "r²SCAN", "starting_structure": "a calculated one from the Alexandria database"}, "ground_state": {"method": "r²SCAN", "program": "our DFT code", "energy_above_hull_meV_per_atom": 64, "magnetic_order": "none"}, "notes_on_the_results": {"notes": ["The remaining notes are on the crystal's structure and ground state.", "The crystal lies 64 meV per atom above another structure of this formula, one from the Materials Project in space group P3m1."]}, "run_times": {"this_property": ["Our DFT code, r²SCAN single point with Bader charges (8 atoms, 400 k-points): 10 s on 4 vCPUs (AMD EPYC)."]}}